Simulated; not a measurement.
{"material": "amorphous C₅₉H₃₁Si₁₀ at 1.977 g/cm³", "family": "covalent amorphous films", "design": {"base": "C", "second": "H", "second_percent": 31, "third": "Si", "third_percent": 10, "fourth": null, "fourth_percent": 0, "packing": 77}, "nominal_atomic_percent": {"C": 59.0, "H": 31.0, "Si": 10.0}, "method": "One cell of this glass, which learned potentials quenched from the melt and DFT then relaxed. One cell's values scatter about the glass's. Springs hindered gas molecules from forming while it was hot, and where there is Si they also hinder any O from bonding to C or H. The density is an input. So fast a quench leaves far more dangling bonds than a real film has, and the composition may really crystallise or unmix. VASP then calculated the cells in r²SCAN+rVV10 at one k-point, without spin. A cell counts as relaxed if no force is over 0.15 eV/Å. A learned potential proposes how the ions follow a strain or a field, and directions in which it slides are pinned. That can leave one cell's modulus a fifth too high. The moduli are Voigt's averages, an upper bound. Neighbours are counted within 0.4 Å of the sum of their covalent radii but not across four-membered rings, and their means are over the atoms other than hydrogen. The mean bond length averages each kind of bond's median, and leaves out bonds to hydrogen. The formation energy is from the elements' crystals and molecules, whose runs had their own cutoff and k-meshes, with no correction. The electrons' responses are plain r²SCAN's. The spectrum is of independent electrons on a finer mesh, with the empty bands raised by HSE06's shift. The index is at 633 nm, from ε∞ in a finite field, with that spectrum's dispersion. A defect's absorption can pull a cell's index below √ε∞.", "check_against_measurements": {"summary": "Against measurements on deposited films, at their measured densities, this method's mean error, and its root-mean-square error in a change, were: Young's modulus 15% high and 31% (9 cases, and 4 with no value); index 31% high and 76% (10 cases, and 7 with no value); dielectric constant κ 4% low and 23% (13 cases, and 1 with no value). Over amorphous materials of all sorts, they were 1% high and 2% for 50 bond lengths, and 1% high and 13% for 53 coordination numbers. The index did no better than predicting no change. No formation energy or thermal conductivity was compared.", "properties": {"Young's modulus": {"bar": "missed, with an error in a change of 31%, against a bar of 22% and 143% for predicting no change", "least_change_taken_as_resolved": "37%"}, "dielectric constant κ": {"bar": "missed, with an error in a change of 23%, against a bar of 15% and 40% for predicting no change", "least_change_taken_as_resolved": "27%"}, "mean bond length": {"bar": "missed, with an error in a change of 2.7% among films, against a bar of 2% and 22% for predicting no change", "least_change_taken_as_resolved": "4%"}, "mean coordination number": {"bar": "missed, with an error in a change of 13% (15% among films), against a bar of 10% and 69% for predicting no change", "least_change_taken_as_resolved": "17%"}}, "failed": {"refractive index": "an error in a change of 76%, against a bar of 3.5% and 18% for predicting no change"}}, "atoms_in_the_cell": {"C": 76, "H": 40, "Si": 13}, "density_g_per_cm3": 1.977, "youngs_modulus_gpa": 142.262, "mean_coordination": 3.393, "mean_bond_length_angstrom": 1.615, "formation_energy_ev_per_atom": 0.238, "pressure_gpa": 1.347, "bulk_modulus_gpa": 97.644, "shear_modulus_gpa": 56.58, "hse06_gap_between_levels_at_gamma_ev": 0.177, "failures": ["It gave no response to a field. Its gap in r²SCAN is under 0.25 eV, which is too narrow for a finite field."], "structure_from_the_learned_potential": {"cubic_cell_side_angstrom": 10.345, "positions_angstrom": {"C": [[1.9, 5.045, 5.139], [6.538, 9.305, 4.111], [0.841, 7.296, 5.513], [0.742, 2.997, 5.477], [9.617, 1.963, 3.69], [3.022, 5.417, 1.513], [7.015, 6.093, 5.788], [0.898, 0.64, 4.899], [5.207, 4.165, 6.782], [9.74, 3.013, 4.796], [5.736, 3.363, 5.766], [2.568, 4.546, 3.923], [8.85, 0.213, 7.864], [9.345, 10.079, 1.895], [6.534, 3.915, 4.661], [10.279, 8.686, 3.704], [3.838, 7.703, 3.848], [6.023, 1.122, 2.227], [5.348, 2.001, 5.758], [3.366, 5.867, 8.321], [4.653, 6.438, 8.428], [9.952, 9.927, 3.154], [4.51, 5.421, 0.924], [1.568, 4.318, 7.624], [4.145, 0.048, 6.746], [0.456, 9.647, 9.577], [0.981, 5.568, 8.379], [3.118, 3.231, 3.835], [2.374, 1.921, 7.952], [0.681, 8.604, 4.85], [2.136, 6.437, 8.952], [8.067, 6.916, 5.575], [10.238, 2.31, 8.027], [4.143, 8.177, 5.357], [3.041, 4.633, 7.794], [1.008, 3.942, 1.338], [6.87, 3.023, 3.581], [8.855, 1.008, 1.594], [6.603, 2.5, 9.115], [1.259, 9.762, 5.384], [0.033, 6.445, 7.731], [3.308, 9.941, 7.932], [1.541, 1.928, 5.167], [5.604, 5.039, 1.873], [7.787, 1.151, 7.327], [3.704, 8.197, 0.468], [7.955, 3.305, 2.534], [10.251, 0.737, 3.909], [8.979, 2.948, 8.39], [10.217, 7.097, 6.582], [7.785, 2.33, 8.229], [5.762, 1.184, 4.715], [1.777, 6.464, 4.968], [2.312, 4.11, 1.108], [8.848, 2.073, 2.534], [5.58, 10.141, 4.836], [4.603, 9.585, 5.679], [8.866, 7.776, 6.44], [8.396, 9.765, 9.076], [4.455, 1.433, 6.721], [6.807, 5.289, 4.577], [3.622, 2.351, 7.395], [2.786, 5.568, 3.01], [3.99, 3.707, 7.354], [6.3, 1.769, 3.537], [1.323, 4.203, 6.081], [1.26, 2.927, 8.274], [10.128, 0.95, 8.063], [2.794, 2.096, 4.512], [6.765, 7.361, 10.157], [9.407, 9.404, 9.921], [3.109, 2.963, 0.566], [2.505, 6.868, 3.698], [9.218, 8.87, 0.973], [0.859, 0.171, 8.599], [2.198, 0.585, 8.215]], "H": [[8.048, 1.415, 6.3], [3.338, 1.194, 4.269], [8.389, 1.163, 0.629], [3.27, 7.947, 5.956], [9.635, 4.029, 4.408], [1.208, 9.236, 10.241], [0.514, 3.006, 1.105], [6.461, 8.258, 4.376], [2.519, 2.047, 0.595], [9.904, 7.774, 3.243], [5.896, 3.274, 8.828], [1.295, 3.134, 9.348], [4.638, 6.976, 3.662], [4.904, 7.479, 5.712], [9.08, 3.787, 9.069], [4.963, 1.323, 2.021], [8.588, 4.059, 3.001], [4.481, 4.654, 0.147], [6.475, 8.622, 7.645], [6.822, 0.654, 7.292], [1.96, 7.458, 8.583], [3.434, 3.117, 9.882], [6.924, 2.734, 10.136], [8.955, 8.735, 5.934], [6.041, 1.568, 9.158], [0.411, 4.723, 1.798], [8.507, 6.856, 4.58], [2.887, 8.952, 7.738], [8.433, 7.912, 7.42], [3.933, 3.123, 3.132], [5.241, 4.369, 2.646], [2.935, 9.94, 2.448], [8.91, 2.921, 5.506], [4.271, 0.543, 0.006], [4.019, 2.806, 1.143], [6.561, 1.583, 1.413], [1.809, 7.458, 3.091], [9.091, 9.852, 7.072], [1.95, 9.68, 6.195], [7.557, 9.653, 4.302]], "Si": [[4.325, 9.596, 9.617], [2.266, 6.928, 0.468], [6.673, 8.927, 9.09], [3.945, 8.852, 2.276], [10.318, 7.257, 0.996], [4.95, 6.913, 10.184], [7.269, 4.524, 1.191], [6.104, 9.594, 2.317], [6.02, 5.67, 7.427], [7.481, 8.023, 1.377], [7.459, 5.73, 9.445], [9.731, 6.109, 9.387], [6.879, 6.12, 2.84]]}}, "structure_relaxed_by_dft": {"cubic_cell_side_angstrom": 10.345, "positions_angstrom": {"C": [[1.894, 5.048, 5.13], [6.543, 9.31, 4.117], [0.853, 7.306, 5.493], [0.776, 2.972, 5.505], [9.644, 1.98, 3.678], [3.041, 5.394, 1.521], [7.004, 6.134, 5.766], [0.913, 0.642, 4.874], [5.209, 4.174, 6.802], [9.773, 3.017, 4.796], [5.739, 3.388, 5.779], [2.571, 4.531, 3.928], [8.83, 0.225, 7.879], [9.33, 10.081, 1.891], [6.554, 3.932, 4.671], [10.264, 8.683, 3.696], [3.853, 7.723, 3.853], [6.06, 1.132, 2.248], [5.33, 2.016, 5.767], [3.35, 5.896, 8.306], [4.615, 6.508, 8.415], [9.935, 9.928, 3.15], [4.513, 5.384, 0.899], [1.552, 4.333, 7.641], [4.14, 0.048, 6.763], [0.442, 9.629, 9.596], [0.967, 5.573, 8.38], [3.125, 3.208, 3.815], [2.363, 1.928, 7.963], [0.689, 8.607, 4.825], [2.114, 6.452, 8.983], [8.074, 6.938, 5.573], [10.225, 2.313, 8.054], [4.15, 8.181, 5.365], [3.031, 4.654, 7.788], [0.996, 3.955, 1.275], [6.9, 3.036, 3.593], [8.866, 1.017, 1.581], [6.579, 2.473, 9.132], [1.288, 9.759, 5.345], [0.043, 6.478, 7.714], [3.268, 9.931, 7.922], [1.563, 1.911, 5.184], [5.616, 4.962, 1.821], [7.781, 1.18, 7.319], [3.684, 8.186, 0.512], [7.978, 3.319, 2.533], [10.254, 0.738, 3.899], [8.963, 2.957, 8.425], [10.235, 7.137, 6.562], [7.761, 2.362, 8.226], [5.776, 1.193, 4.738], [1.792, 6.471, 4.965], [2.316, 4.09, 1.112], [8.87, 2.089, 2.527], [5.595, 10.15, 4.86], [4.612, 9.589, 5.704], [8.878, 7.804, 6.434], [8.371, 9.743, 9.072], [4.465, 1.439, 6.746], [6.805, 5.308, 4.558], [3.624, 2.357, 7.422], [2.817, 5.556, 3.023], [3.985, 3.712, 7.368], [6.342, 1.778, 3.562], [1.329, 4.217, 6.085], [1.257, 2.938, 8.282], [10.113, 0.955, 8.09], [2.817, 2.082, 4.508], [6.748, 7.348, 10.141], [9.381, 9.385, 9.922], [3.109, 2.917, 0.614], [2.532, 6.87, 3.702], [9.189, 8.853, 0.981], [0.846, 0.176, 8.639], [2.177, 0.591, 8.225]], "H": [[8.076, 1.443, 6.299], [3.374, 1.18, 4.281], [8.42, 1.188, 0.605], [3.263, 7.953, 5.957], [9.717, 4.044, 4.405], [1.193, 9.213, 10.263], [0.498, 3.015, 1.059], [6.458, 8.26, 4.384], [2.519, 2.0, 0.694], [9.884, 7.764, 3.253], [5.842, 3.229, 8.855], [1.301, 3.134, 9.363], [4.662, 7.008, 3.644], [4.905, 7.477, 5.732], [9.074, 3.75, 9.16], [4.991, 1.337, 2.077], [8.61, 4.086, 2.986], [4.451, 4.625, 0.113], [6.476, 8.581, 7.622], [6.813, 0.681, 7.26], [1.958, 7.481, 8.619], [3.423, 3.017, 9.917], [6.887, 2.69, 10.161], [8.952, 8.767, 5.918], [6.049, 1.516, 9.158], [0.38, 4.749, 1.697], [8.531, 6.867, 4.58], [2.824, 8.956, 7.697], [8.458, 7.936, 7.426], [3.947, 3.113, 3.115], [5.282, 4.313, 2.631], [2.916, 9.957, 2.45], [8.909, 2.956, 5.474], [4.246, 0.512, 10.328], [4.031, 2.783, 1.183], [6.577, 1.602, 1.42], [1.831, 7.453, 3.094], [9.052, 9.886, 7.057], [2.018, 9.671, 6.124], [7.57, 9.641, 4.314]], "Si": [[4.299, 9.556, 9.605], [2.267, 6.902, 0.5], [6.652, 8.92, 9.066], [3.944, 8.88, 2.294], [10.305, 7.26, 0.966], [4.933, 6.923, 10.197], [7.272, 4.487, 1.148], [6.114, 9.608, 2.319], [6.013, 5.719, 7.412], [7.459, 8.008, 1.367], [7.463, 5.718, 9.429], [9.707, 6.12, 9.351], [6.864, 6.127, 2.812]]}}, "run_times": ["melt and quenches on learned NEPs in LAMMPS, and an anneal on PET-MAD-S 1.6, 6 runs (129 to 130 atoms): 7,954 to 9,348 s each on 4 vCPUs (AMD EPYC).", "r²SCAN+rVV10 relaxation in VASP, 6 runs (129 to 130 atoms): 417 to 1,391 s each on 16 vCPUs (AMD EPYC, Intel Xeon).", "r²SCAN response to a field in VASP, with no result, 3 runs: 78 to 101 s each on 16 vCPUs (AMD EPYC).", "r²SCAN+rVV10 elastic constants in VASP, 6 runs (129 to 130 atoms): 943 to 1,342 s each on 16 vCPUs (AMD EPYC).", "HSE06 levels in VASP, 4 runs (129 atoms): 108 to 749 s each on 16 vCPUs (AMD EPYC, Intel Xeon).", "r²SCAN optical spectrum in VASP, 4 runs (129 atoms): 333 to 963 s each on 16 vCPUs (AMD EPYC, Intel Xeon).", "r²SCAN response to a field in VASP (129 atoms): 1,403 s on 16 vCPUs (AMD EPYC).", "r²SCAN+rVV10 force constants in VASP (129 atoms): 794 s on 16 vCPUs (Intel Xeon)."]}